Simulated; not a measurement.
{"formula": "SrAl2As2", "space_group": "R-3m", "property": "effective masses", "method": {"name": "r²SCAN+rVV10 without spin–orbit coupling or phonons, as the bare bands' conductivity masses, averaged over each edge's carriers at 300 K", "program": "The DFT code and BoltzTraP2 26.3.1"}, "notes": ["A carrier's mass is the harmonic mean over directions.", "The distance to the next band is the least at one k-point, among the states within 0.1 eV of the edge.", "Coordinates of k are in the reciprocal axes of the conventional cell."], "caution": "Some of these results are doubtful; see the notes after them.", "values": {"electron_mass_mₑ": 0.34, "electron_masses_by_direction_mₑ": {"in the ab plane": 0.24, "along c": 1.8}, "electron_density_of_states_mass_mₑ": 1.3, "effective_density_of_conduction_states_at_300_K_per_cm3": 3.6e+19, "conduction_bottom_at": "zone-boundary point k = (0, 0.5, 1)", "distance_to_the_next_conduction_band_eV": 0.58, "hole_mass_mₑ": 0.2, "hole_masses_by_direction_mₑ": {"in the ab plane": 0.5, "along c": 0.091}, "hole_density_of_states_mass_mₑ": 0.27, "effective_density_of_valence_states_at_300_K_per_cm3": 3.4e+18, "valence_top_at": "zone-boundary point k = (0, 0, 1.5)", "distance_to_the_next_valence_band_eV": 1.51}, "structure": {"cell": {"a": 4.035, "c": 26.136}, "sites": [["Sr", "3a", 0, 0, 0], ["Al", "6c", 0, 0, 0.4511], ["As", "6c", 0, 0, 0.2538]], "relaxed_in": "r²SCAN+rVV10", "starting_structure": "a calculated one from the Alexandria database"}, "ground_state": {"method": "r²SCAN+rVV10", "program": "dft", "energy_above_hull_meV_per_atom": 47, "magnetic_order": "none"}, "notes_on_the_results": {"notes": ["The gap of these bands, 0.34 eV, is well under HSE06's with spin–orbit coupling, 0.58, so a light band's mass is probably too light.", "The remaining notes are on the crystal's structure and ground state.", "Another structure of this formula, one built by analogy with a form of SrGa₂As₂, in space group P2/m, lies 7 meV per atom below the crystal.", "In r²SCAN+rVV10, a gap as narrow as this crystal's is often half the real one, or less."], "on_the_method": {"known_error": "These bands' gap is far from HSE06's, which our tests don't cover, and a light band's mass can then be off by a factor of two or more."}}, "run_times": {"this_property": ["r²SCAN+rVV10 single point with band energies, 2 runs (5 atoms, 242 k-points): 8 s (bands at 50 k-points) and 13 s (bands at 144 k-points) on 4 vCPUs (AMD EPYC).", "r²SCAN+rVV10 single point with band energies, 4 runs (5 atoms, 242 k-points): from 6 s to 9 s (both of those: bands at 320 k-points) on 16 vCPUs (AMD EPYC), summing to 31 s.", "BoltzTraP2, band interpolation and Boltzmann transport (5 atoms, 2 bands, 667 irreducible k-points): 38 s on 4 vCPUs (AMD EPYC).", "Together these used 12 vCPU-minutes."]}}